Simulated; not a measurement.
{"material": "amorphous P₂Zn₂O₇ on 4H-SiC", "family": "amorphous insulators on GaN and silicon carbide", "design": {"channel": "4H-SiC", "host": "P", "guest": "Zn", "share": 0.5, "nitrogen": 0}, "what": "one periodic stack of amorphous P₂Zn₂O₇ and 4H-SiC(0001), with two interfaces", "formula": "Zn20C120H24O82P20Si120", "method": "Quenched from the melt with the learned potential PET-MAD, and partly relaxed in r²SCAN with the channel's inner planes held. The barriers use this stack's line-up, HSE06 edges for the channel, and dielectric-dependent PBE0 edges for the vibrating glass. The channel is two mirrored halves, whose backs are capped with hydrogen and face each other across a gap.", "check_against_measurements": {"summary": "Barriers for holes were compared with 18 photoemission values from three groups, mostly of simple oxides on GaN. A change of insulator within one group's values was 0.63 eV off, against 1.03 eV for predicting no change, but among the metal oxides alone it was hardly better than predicting no change. Barriers for electrons failed the same check (1.6 eV off, no better than no change), and oxynitrides, the interface's own dipole and the other properties are unchecked.", "properties": {"barrier for holes": {"bar": "missed, with an error in a change of 0.63 eV, where 0.5 was allowed and predicting no change gives 1.03", "least_change_taken_as_resolved": "0.65 eV"}}, "failed": {"barrier for electrons": "an error in a change of 1.63 eV, against a bar of 0.50 and 1.60 for predicting no change"}}, "known_limit": "Against 12 measured cases on GaN and SiC, ten of this method's conduction edges were within about 0.8 eV, as often high as low. MgO's was about 3 eV too low, and that of an oxide of Al and Ti 1.5 eV too high. So a change in the barrier for electrons between insulators was no better than predicting none.", "caveats": ["By our own rule, a cell is partly crystallised if its cations' strongest Bragg peak is over half a perfect crystal's. Glassy ones have 0.15 to 0.4 of it, and some lie between.", "The hybrid's gaps of these glasses can miss those of real films by about 2 eV either way. Silica's is 9.9 eV against a measured 8.9 (Afanas'ev and Stesmans, 2000), and MgO's barriers on GaN are 2.3 eV for holes and 0.1 for electrons, against a measured 1.2 and 2.8 (Supardan and colleagues, 2019)."], "quench_ps": 15.0, "partly_crystallised": false, "strongest_bragg_peak_of_the_cations": 0.236, "barriers_ev": {"electrons": 2.034, "holes": 2.392}, "r2scan_gap_at_one_k_point_ev": 2.235, "largest_force_left_ev_angstrom": 0.146, "structure_from_learned_potential": {"lattice_angstrom": [[9.228, 5.328, 0.0], [-9.228, 5.328, 0.0], [0.0, 0.0, 48.625]], "sites_fractional": [["Si", 0.0006, 0.5066, 0.5656], ["Si", 0.1662, 0.8359, 0.5561], ["Si", 0.9998, 0.0052, 0.5642], ["Si", 0.1716, 0.3445, 0.5643], ["Si", 0.3361, 0.6719, 0.5618], ["Si", 0.3365, 0.173, 0.563], ["Si", 0.5013, 0.5044, 0.5649], ["Si", 0.6668, 0.8358, 0.5644], ["Si", 0.5003, 0.998, 0.5639], ["Si", 0.6692, 0.3386, 0.5643], ["Si", 0.8315, 0.6664, 0.5651], ["Si", 0.8344, 0.1713, 0.5645], ["C", 0.1662, 0.669, 0.5499], ["C", 0.3346, 0.0037, 0.5508], ["C", 0.1682, 0.1718, 0.5517], ["C", 0.3357, 0.5047, 0.55], ["C", 0.5027, 0.8367, 0.5498], ["C", 0.5019, 0.3368, 0.5508], ["C", 0.6687, 0.67, 0.5511], ["C", 0.834, 0.0041, 0.5511], ["C", 0.6662, 0.1685, 0.5515], ["C", 0.835, 0.5036, 0.5511], ["C", 0.9986, 0.8362, 0.5512], ["C", 0.001, 0.3389, 0.5518], ["Si", 0.166, 0.6659, 0.5109], ["Si", 0.3344, 0.0013, 0.5111], ["Si", 0.1669, 0.1683, 0.5122], ["Si", 0.3341, 0.5006, 0.5118], ["Si", 0.5014, 0.8339, 0.5116], ["Si", 0.5005, 0.3346, 0.5121], ["Si", 0.6666, 0.6668, 0.5124], ["Si", 0.8331, 0.001, 0.5122], ["Si", 0.6672, 0.167, 0.5123], ["Si", 0.8331, 0.5001, 0.5123], ["Si", 0.9986, 0.8334, 0.5114], ["Si", 0.9997, 0.3342, 0.5125], ["C", 0.1667, 0.5, 0.499], ["C", 0.3333, 0.8333, 0.499], ["C", 0.1667, 1.0, 0.499], ["C", 0.3333, 0.3333, 0.499], ["C", 0.5, 0.6667, 0.499], ["C", 0.5, 0.1667, 0.499], ["C", 0.6667, 0.5, 0.499], ["C", 0.8333, 0.8333, 0.499], ["C", 0.6667, 1.0, 0.499], ["C", 0.8333, 0.3333, 0.499], ["C", 0.0, 0.6667, 0.499], ["C", 0.0, 0.1667, 0.499], ["Si", 0.1667, 0.5, 0.46], ["Si", 0.3333, 0.8333, 0.46], ["Si", 0.1667, 1.0, 0.46], ["Si", 0.3333, 0.3333, 0.46], ["Si", 0.5, 0.6667, 0.46], ["Si", 0.5, 0.1667, 0.46], ["Si", 0.6667, 0.5, 0.46], ["Si", 0.8333, 0.8333, 0.46], ["Si", 0.6667, 1.0, 0.46], ["Si", 0.8333, 0.3333, 0.46], ["Si", 0.0, 0.6667, 0.46], ["Si", 0.0, 0.1667, 0.46], ["C", 0.1667, 0.6667, 0.4471], ["C", 0.3333, 0.0, 0.4471], ["C", 0.1667, 0.1667, 0.4471], ["C", 0.3333, 0.5, 0.4471], ["C", 0.5, 0.8333, 0.4471], ["C", 0.5, 0.3333, 0.4471], ["C", 0.6667, 0.6667, 0.4471], ["C", 0.8333, 0.0, 0.4471], ["C", 0.6667, 0.1667, 0.4471], ["C", 0.8333, 0.5, 0.4471], ["C", 0.0, 0.8333, 0.4471], ["C", 0.0, 0.3333, 0.4471], ["Si", 0.1667, 0.6667, 0.4082], ["Si", 0.3333, 0.0, 0.4082], ["Si", 0.1667, 0.1667, 0.4082], ["Si", 0.3333, 0.5, 0.4082], ["Si", 0.5, 0.8333, 0.4082], ["Si", 0.5, 0.3333, 0.4082], ["Si", 0.6667, 0.6667, 0.4082], ["Si", 0.8333, 0.0, 0.4082], ["Si", 0.6667, 0.1667, 0.4082], ["Si", 0.8333, 0.5, 0.4082], ["Si", 0.0, 0.8333, 0.4082], ["Si", 0.0, 0.3333, 0.4082], ["C", 1.0, 0.5, 0.3954], ["C", 0.1667, 0.8333, 0.3954], ["C", 0.0, 0.0, 0.3954], ["C", 0.1667, 0.3333, 0.3954], ["C", 0.3333, 0.6667, 0.3954], ["C", 0.3333, 0.1667, 0.3954], ["C", 0.5, 0.5, 0.3954], ["C", 0.6667, 0.8333, 0.3954], ["C", 0.5, 1.0, 0.3954], ["C", 0.6667, 0.3333, 0.3954], ["C", 0.8333, 0.6667, 0.3954], ["C", 0.8333, 0.1667, 0.3954], ["Si", 1.0, 0.5, 0.3565], ["Si", 0.1667, 0.8333, 0.3565], ["Si", 0.0, 0.0, 0.3565], ["Si", 0.1667, 0.3333, 0.3565], ["Si", 0.3333, 0.6667, 0.3565], ["Si", 0.3333, 0.1667, 0.3565], ["Si", 0.5, 0.5, 0.3565], ["Si", 0.6667, 0.8333, 0.3565], ["Si", 0.5, 1.0, 0.3565], ["Si", 0.6667, 0.3333, 0.3565], ["Si", 0.8333, 0.6667, 0.3565], ["Si", 0.8333, 0.1667, 0.3565], ["C", 0.1667, 0.6667, 0.3435], ["C", 0.3333, 0.0, 0.3435], ["C", 0.1667, 0.1667, 0.3435], ["C", 0.3333, 0.5, 0.3435], ["C", 0.5, 0.8333, 0.3435], ["C", 0.5, 0.3333, 0.3435], ["C", 0.6667, 0.6667, 0.3435], ["C", 0.8333, 0.0, 0.3435], ["C", 0.6667, 0.1667, 0.3435], ["C", 0.8333, 0.5, 0.3435], ["C", 0.0, 0.8333, 0.3435], ["C", 0.0, 0.3333, 0.3435], ["H", 0.1667, 0.6667, 0.3215], ["H", 0.3333, 0.0, 0.3215], ["H", 0.1667, 0.1667, 0.3215], ["H", 0.3333, 0.5, 0.3215], ["H", 0.5, 0.8333, 0.3215], ["H", 0.5, 0.3333, 0.3215], ["H", 0.6667, 0.6667, 0.3215], ["H", 0.8333, 0.0, 0.3215], ["H", 0.6667, 0.1667, 0.3215], ["H", 0.8333, 0.5, 0.3215], ["H", 0.0, 0.8333, 0.3215], ["H", 0.0, 0.3333, 0.3215], ["Si", 0.0018, 0.5049, 0.0004], ["Si", 0.1659, 0.8325, 0.0024], ["Si", 0.0006, 0.9993, 0.9985], ["Si", 0.172, 0.334, 0.9976], ["Si", 0.3277, 0.664, 0.999], ["Si", 0.3331, 0.1681, 0.9986], ["Si", 0.5069, 0.5072, 0.9991], ["Si", 0.6623, 0.831, 0.9998], ["Si", 0.5009, 0.0024, 0.0012], ["Si", 0.6659, 0.3326, 0.002], ["Si", 0.8386, 0.6692, 0.003], ["Si", 0.8291, 0.1678, 0.9994], ["C", 0.1652, 0.6663, 0.0143], ["C", 0.3337, 0.0007, 0.0126], ["C", 0.1656, 0.1667, 0.0123], ["C", 0.3364, 0.5008, 0.012], ["C", 0.4973, 0.8331, 0.0124], ["C", 0.501, 0.3369, 0.0122], ["C", 0.6708, 0.6702, 0.0132], ["C", 0.8314, 0.0009, 0.011], ["C", 0.6667, 0.1672, 0.0144], ["C", 0.8333, 0.4988, 0.0138], ["C", 0.0016, 0.8367, 0.0144], ["C", 0.0011, 0.3348, 0.0103], ["Si", 0.1665, 0.6662, 0.0524], ["Si", 0.3333, 0.0002, 0.0518], ["Si", 0.1665, 0.1669, 0.0511], ["Si", 0.3339, 0.4996, 0.0511], ["Si", 0.4992, 0.8331, 0.0515], ["Si", 0.4995, 0.3342, 0.0515], ["Si", 0.6669, 0.6673, 0.0521], ["Si", 0.8331, 0.0003, 0.0511], ["Si", 0.6668, 0.1665, 0.0526], ["Si", 0.8335, 0.4996, 0.0525], ["Si", 0.0005, 0.8347, 0.0525], ["Si", 0.0005, 0.3336, 0.051], ["C", 0.1667, 0.5, 0.0646], ["C", 0.3333, 0.8333, 0.0646], ["C", 0.1667, 1.0, 0.0646], ["C", 0.3333, 0.3333, 0.0646], ["C", 0.5, 0.6667, 0.0646], ["C", 0.5, 0.1667, 0.0646], ["C", 0.6667, 0.5, 0.0646], ["C", 0.8333, 0.8333, 0.0646], ["C", 0.6667, 1.0, 0.0646], ["C", 0.8333, 0.3333, 0.0646], ["C", 0.0, 0.6667, 0.0646], ["C", 0.0, 0.1667, 0.0646], ["Si", 0.1667, 0.5, 0.1036], ["Si", 0.3333, 0.8333, 0.1036], ["Si", 0.1667, 1.0, 0.1036], ["Si", 0.3333, 0.3333, 0.1036], ["Si", 0.5, 0.6667, 0.1036], ["Si", 0.5, 0.1667, 0.1036], ["Si", 0.6667, 0.5, 0.1036], ["Si", 0.8333, 0.8333, 0.1036], ["Si", 0.6667, 1.0, 0.1036], ["Si", 0.8333, 0.3333, 0.1036], ["Si", 0.0, 0.6667, 0.1036], ["Si", 0.0, 0.1667, 0.1036], ["C", 0.1667, 0.6667, 0.1165], ["C", 0.3333, 0.0, 0.1165], ["C", 0.1667, 0.1667, 0.1165], ["C", 0.3333, 0.5, 0.1165], ["C", 0.5, 0.8333, 0.1165], ["C", 0.5, 0.3333, 0.1165], ["C", 0.6667, 0.6667, 0.1165], ["C", 0.8333, 0.0, 0.1165], ["C", 0.6667, 0.1667, 0.1165], ["C", 0.8333, 0.5, 0.1165], ["C", 0.0, 0.8333, 0.1165], ["C", 0.0, 0.3333, 0.1165], ["Si", 0.1667, 0.6667, 0.1554], ["Si", 0.3333, 0.0, 0.1554], ["Si", 0.1667, 0.1667, 0.1554], ["Si", 0.3333, 0.5, 0.1554], ["Si", 0.5, 0.8333, 0.1554], ["Si", 0.5, 0.3333, 0.1554], ["Si", 0.6667, 0.6667, 0.1554], ["Si", 0.8333, 0.0, 0.1554], ["Si", 0.6667, 0.1667, 0.1554], ["Si", 0.8333, 0.5, 0.1554], ["Si", 0.0, 0.8333, 0.1554], ["Si", 0.0, 0.3333, 0.1554], ["C", 1.0, 0.5, 0.1682], ["C", 0.1667, 0.8333, 0.1682], ["C", 0.0, 0.0, 0.1682], ["C", 0.1667, 0.3333, 0.1682], ["C", 0.3333, 0.6667, 0.1682], ["C", 0.3333, 0.1667, 0.1682], ["C", 0.5, 0.5, 0.1682], ["C", 0.6667, 0.8333, 0.1682], ["C", 0.5, 1.0, 0.1682], ["C", 0.6667, 0.3333, 0.1682], ["C", 0.8333, 0.6667, 0.1682], ["C", 0.8333, 0.1667, 0.1682], ["Si", 1.0, 0.5, 0.2071], ["Si", 0.1667, 0.8333, 0.2071], ["Si", 0.0, 0.0, 0.2071], ["Si", 0.1667, 0.3333, 0.2071], ["Si", 0.3333, 0.6667, 0.2071], ["Si", 0.3333, 0.1667, 0.2071], ["Si", 0.5, 0.5, 0.2071], ["Si", 0.6667, 0.8333, 0.2071], ["Si", 0.5, 1.0, 0.2071], ["Si", 0.6667, 0.3333, 0.2071], ["Si", 0.8333, 0.6667, 0.2071], ["Si", 0.8333, 0.1667, 0.2071], ["C", 0.1667, 0.6667, 0.2201], ["C", 0.3333, 0.0, 0.2201], ["C", 0.1667, 0.1667, 0.2201], ["C", 0.3333, 0.5, 0.2201], ["C", 0.5, 0.8333, 0.2201], ["C", 0.5, 0.3333, 0.2201], ["C", 0.6667, 0.6667, 0.2201], ["C", 0.8333, 0.0, 0.2201], ["C", 0.6667, 0.1667, 0.2201], ["C", 0.8333, 0.5, 0.2201], ["C", 0.0, 0.8333, 0.2201], ["C", 0.0, 0.3333, 0.2201], ["H", 0.1667, 0.6667, 0.2421], ["H", 0.3333, 0.0, 0.2421], ["H", 0.1667, 0.1667, 0.2421], ["H", 0.3333, 0.5, 0.2421], ["H", 0.5, 0.8333, 0.2421], ["H", 0.5, 0.3333, 0.2421], ["H", 0.6667, 0.6667, 0.2421], ["H", 0.8333, 0.0, 0.2421], ["H", 0.6667, 0.1667, 0.2421], ["H", 0.8333, 0.5, 0.2421], ["H", 0.0, 0.8333, 0.2421], ["H", 0.0, 0.3333, 0.2421], ["P", 0.9833, 0.3286, 0.8441], ["Zn", 0.5863, 0.2827, 0.8258], ["O", 0.186, 0.4087, 0.6786], ["O", 0.7086, 0.7972, 0.6531], ["P", 0.2272, 0.3691, 0.877], ["Zn", 0.4042, 0.0773, 0.6828], ["O", 0.2001, 0.4033, 0.9053], ["O", 0.3147, 0.8841, 0.734], ["O", 0.1411, 0.8077, 0.9685], ["Zn", 0.3677, 0.6048, 0.6799], ["O", 0.0396, 0.871, 0.7738], ["Zn", 0.2755, 0.5118, 0.9398], ["O", 0.9298, 0.0294, 0.7773], ["O", 0.7324, 0.7191, 0.9292], ["O", 0.8043, 0.7972, 0.8004], ["O", 0.7565, 0.7341, 0.6983], ["O", 0.6451, 0.5912, 0.8559], ["O", 0.303, 0.6534, 0.9669], ["Zn", 0.5242, 0.8479, 0.6231], ["O", 0.9671, 0.1974, 0.8281], ["P", 0.4201, 0.8601, 0.7172], ["O", 0.2819, 0.3429, 0.7192], ["O", 0.999, 0.7037, 0.9257], ["O", 0.2008, 0.9295, 0.6775], ["O", 0.4743, 0.9513, 0.6912], ["O", 0.6774, 0.3456, 0.5976], ["O", 0.0595, 0.0393, 0.9121], ["O", 0.9801, 0.8891, 0.6512], ["O", 0.377, 0.7038, 0.7129], ["P", 0.5967, 0.678, 0.9449], ["O", 0.9948, 0.002, 0.5974], ["O", 0.2372, 0.2052, 0.64], ["O", 0.011, 0.5315, 0.5986], ["O", 0.4341, 0.2271, 0.708], ["O", 0.4392, 0.2555, 0.8003], ["P", 0.185, 0.083, 0.8908], ["O", 0.6671, 0.312, 0.9678], ["O", 0.5258, 0.3127, 0.861], ["O", 0.389, 0.4529, 0.8681], ["O", 0.8093, 0.3106, 0.7112], ["Zn", 0.9285, 0.8618, 0.9302], ["O", 0.6396, 0.995, 0.7843], ["O", 0.4875, 0.9878, 0.597], ["P", 0.4234, 0.3709, 0.7851], ["O", 0.805, 0.1338, 0.7458], ["O", 0.8849, 0.3092, 0.8667], ["Zn", 0.1821, 0.6444, 0.6234], ["O", 0.4445, 0.1634, 0.6444], ["O", 0.6406, 0.809, 0.9662], ["O", 0.2113, 0.96, 0.6259], ["O", 0.7802, 0.4915, 0.8177], ["Zn", 0.1793, 0.1605, 0.9458], ["P", 0.8238, 0.7002, 0.7243], ["P", 0.8185, 0.1829, 0.6314], ["O", 0.1696, 0.2049, 0.8721], ["O", 0.8842, 0.44, 0.7743], ["P", 0.897, 0.8687, 0.7759], ["O", 0.9815, 0.759, 0.7186], ["O", 0.4968, 0.5018, 0.5977], ["O", 0.3183, 0.1756, 0.9093], ["O", 0.1527, 0.4123, 0.854], ["Zn", 0.8273, 0.8257, 0.6182], ["O", 0.541, 0.5389, 0.9653], ["O", 0.228, 0.1148, 0.7436], ["P", 0.1452, 0.2893, 0.6989], ["O", 0.8408, 0.1784, 0.5986], ["O", 0.8097, 0.0798, 0.6957], ["Zn", 0.8337, 0.5113, 0.6233], ["O", 0.6669, 0.8398, 0.5978], ["O", 0.7344, 0.5451, 0.7326], ["O", 0.574, 0.4558, 0.9024], ["O", 0.7548, 0.5826, 0.6555], ["O", 0.8389, 0.6715, 0.5983], ["O", 0.8408, 0.3286, 0.6396], ["Zn", 0.5825, 0.1696, 0.6177], ["P", 0.8559, 0.2013, 0.7156], ["O", 0.3519, 0.1728, 0.5972], ["Zn", 0.8995, 0.9939, 0.6733], ["P", 0.1096, 0.8648, 0.6523], ["Zn", 0.1265, 0.1589, 0.7739], ["O", 0.3373, 0.1688, 0.9662], ["O", 0.1802, 0.3323, 0.9641], ["P", 0.5454, 0.4586, 0.872], ["O", 0.927, 0.1429, 0.6435], ["O", 0.1817, 0.3599, 0.5977], ["P", 0.3517, 0.2507, 0.73], ["O", 0.0282, 0.2846, 0.7206], ["O", 0.9991, 0.534, 0.9658], ["Zn", 0.8108, 0.093, 0.8046], ["O", 0.529, 0.5243, 0.7925], ["O", 0.5257, 0.0335, 0.967], ["O", 0.458, 0.353, 0.7526], ["O", 0.3309, 0.6801, 0.5946], ["Zn", 0.3647, 0.5315, 0.6174], ["O", 0.1818, 0.973, 0.8726], ["O", 0.0946, 0.1372, 0.6901], ["Zn", 0.1469, 0.8914, 0.7396], ["P", 0.8493, 0.4108, 0.8044], ["Zn", 0.6914, 0.6156, 0.8173], ["P", 0.6392, 0.0567, 0.7564], ["Zn", 0.0783, 0.184, 0.6179], ["O", 0.0016, 0.9913, 0.9653], ["P", 0.6796, 0.6558, 0.6683], ["O", 0.5943, 0.169, 0.754], ["O", 0.5612, 0.9223, 0.7371], ["O", 0.9933, 0.444, 0.8209], ["Zn", 0.7436, 0.3761, 0.7431], ["O", 0.6395, 0.1807, 0.924], ["O", 0.7392, 0.249, 0.8111], ["P", 0.6561, 0.1727, 0.9542], ["O", 0.7952, 0.17, 0.9648], ["O", 0.0711, 0.7118, 0.6444], ["O", 0.5215, 0.5574, 0.6746], ["O", 0.3631, 0.6727, 0.6432], ["P", 0.3096, 0.1306, 0.6277], ["O", 0.6639, 0.0617, 0.6382], ["O", 0.2669, 0.3395, 0.7852], ["O", 0.8078, 0.8012, 0.7476], ["P", 0.0041, 0.6762, 0.9553], ["O", 0.8664, 0.6686, 0.9694], ["O", 0.472, 0.6465, 0.9267], ["Zn", 0.5241, 0.255, 0.9073]]}, "structure_after_r2scan": {"lattice_angstrom": [[9.228, 5.328, 0.0], [-9.228, 5.328, 0.0], [0.0, 0.0, 48.625]], "sites_fractional": [["Si", 0.9995, 0.502, 0.5652], ["Si", 0.1658, 0.8333, 0.5565], ["Si", 0.9988, 0.0008, 0.5641], ["Si", 0.1708, 0.3404, 0.5644], ["Si", 0.336, 0.6696, 0.5619], ["Si", 0.3356, 0.169, 0.5632], ["Si", 0.5013, 0.5009, 0.5646], ["Si", 0.6662, 0.8322, 0.5642], ["Si", 0.4995, 0.9954, 0.5637], ["Si", 0.6685, 0.335, 0.5643], ["Si", 0.8315, 0.6633, 0.5646], ["Si", 0.8336, 0.1668, 0.5644], ["C", 0.1659, 0.6664, 0.5501], ["C", 0.3339, 0.0011, 0.5506], ["C", 0.1679, 0.1687, 0.5519], ["C", 0.335, 0.5021, 0.5502], ["C", 0.5021, 0.834, 0.5498], ["C", 0.501, 0.3332, 0.551], ["C", 0.6682, 0.667, 0.551], ["C", 0.8333, 0.0009, 0.551], ["C", 0.6663, 0.1658, 0.5515], ["C", 0.8341, 0.5001, 0.551], ["C", 0.9985, 0.8334, 0.5509], ["C", 0.0003, 0.3348, 0.5519], ["Si", 0.1659, 0.6657, 0.511], ["Si", 0.334, 0.0007, 0.5111], ["Si", 0.1669, 0.1677, 0.5124], ["Si", 0.3341, 0.5002, 0.5119], ["Si", 0.5014, 0.8336, 0.5116], ["Si", 0.5003, 0.3339, 0.5122], ["Si", 0.6665, 0.6663, 0.5123], ["Si", 0.8331, 0.0004, 0.5122], ["Si", 0.6671, 0.1664, 0.5124], ["Si", 0.8329, 0.4995, 0.5123], ["Si", 0.9988, 0.833, 0.5113], ["Si", 0.9995, 0.3334, 0.5126], ["C", 0.1667, 0.5, 0.499], ["C", 0.3333, 0.8333, 0.499], ["C", 0.1667, 1.0, 0.499], ["C", 0.3333, 0.3333, 0.499], ["C", 0.5, 0.6667, 0.499], ["C", 0.5, 0.1667, 0.499], ["C", 0.6667, 0.5, 0.499], ["C", 0.8333, 0.8333, 0.499], ["C", 0.6667, 1.0, 0.499], ["C", 0.8333, 0.3333, 0.499], ["C", 0.0, 0.6667, 0.499], ["C", 0.0, 0.1667, 0.499], ["Si", 0.1667, 0.5, 0.46], ["Si", 0.3333, 0.8333, 0.46], ["Si", 0.1667, 1.0, 0.46], ["Si", 0.3333, 0.3333, 0.46], ["Si", 0.5, 0.6667, 0.46], ["Si", 0.5, 0.1667, 0.46], ["Si", 0.6667, 0.5, 0.46], ["Si", 0.8333, 0.8333, 0.46], ["Si", 0.6667, 1.0, 0.46], ["Si", 0.8333, 0.3333, 0.46], ["Si", 0.0, 0.6667, 0.46], ["Si", 0.0, 0.1667, 0.46], ["C", 0.1667, 0.6667, 0.4471], ["C", 0.3333, 0.0, 0.4471], ["C", 0.1667, 0.1667, 0.4471], ["C", 0.3333, 0.5, 0.4471], ["C", 0.5, 0.8333, 0.4471], ["C", 0.5, 0.3333, 0.4471], ["C", 0.6667, 0.6667, 0.4471], ["C", 0.8333, 0.0, 0.4471], ["C", 0.6667, 0.1667, 0.4471], ["C", 0.8333, 0.5, 0.4471], ["C", 0.0, 0.8333, 0.4471], ["C", 0.0, 0.3333, 0.4471], ["Si", 0.1667, 0.6667, 0.4082], ["Si", 0.3333, 0.0, 0.4082], ["Si", 0.1667, 0.1667, 0.4082], ["Si", 0.3333, 0.5, 0.4082], ["Si", 0.5, 0.8333, 0.4082], ["Si", 0.5, 0.3333, 0.4082], ["Si", 0.6667, 0.6667, 0.4082], ["Si", 0.8333, 0.0, 0.4082], ["Si", 0.6667, 0.1667, 0.4082], ["Si", 0.8333, 0.5, 0.4082], ["Si", 0.0, 0.8333, 0.4082], ["Si", 0.0, 0.3333, 0.4082], ["C", 1.0, 0.5, 0.3954], ["C", 0.1667, 0.8333, 0.3954], ["C", 0.0, 0.0, 0.3954], ["C", 0.1667, 0.3333, 0.3954], ["C", 0.3333, 0.6667, 0.3954], ["C", 0.3333, 0.1667, 0.3954], ["C", 0.5, 0.5, 0.3954], ["C", 0.6667, 0.8333, 0.3954], ["C", 0.5, 1.0, 0.3954], ["C", 0.6667, 0.3333, 0.3954], ["C", 0.8333, 0.6667, 0.3954], ["C", 0.8333, 0.1667, 0.3954], ["Si", 1.0, 0.5, 0.3565], ["Si", 0.1667, 0.8333, 0.3565], ["Si", 0.0, 0.0, 0.3565], ["Si", 0.1667, 0.3333, 0.3565], ["Si", 0.3333, 0.6667, 0.3565], ["Si", 0.3333, 0.1667, 0.3565], ["Si", 0.5, 0.5, 0.3565], ["Si", 0.6667, 0.8333, 0.3565], ["Si", 0.5, 1.0, 0.3565], ["Si", 0.6667, 0.3333, 0.3565], ["Si", 0.8333, 0.6667, 0.3565], ["Si", 0.8333, 0.1667, 0.3565], ["C", 0.1667, 0.6667, 0.3435], ["C", 0.3333, 0.0, 0.3435], ["C", 0.1667, 0.1667, 0.3435], ["C", 0.3333, 0.5, 0.3435], ["C", 0.5, 0.8333, 0.3435], ["C", 0.5, 0.3333, 0.3435], ["C", 0.6667, 0.6667, 0.3435], ["C", 0.8333, 0.0, 0.3435], ["C", 0.6667, 0.1667, 0.3435], ["C", 0.8333, 0.5, 0.3435], ["C", 0.0, 0.8333, 0.3435], ["C", 0.0, 0.3333, 0.3435], ["H", 0.1667, 0.6667, 0.3215], ["H", 0.3333, 0.0, 0.3215], ["H", 0.1667, 0.1667, 0.3215], ["H", 0.3333, 0.5, 0.3215], ["H", 0.5, 0.8333, 0.3215], ["H", 0.5, 0.3333, 0.3215], ["H", 0.6667, 0.6667, 0.3215], ["H", 0.8333, 0.0, 0.3215], ["H", 0.6667, 0.1667, 0.3215], ["H", 0.8333, 0.5, 0.3215], ["H", 0.0, 0.8333, 0.3215], ["H", 0.0, 0.3333, 0.3215], ["Si", 0.0006, 0.5028, 0.0005], ["Si", 0.1645, 0.8305, 0.002], ["Si", 0.9975, 0.996, 0.9988], ["Si", 0.1694, 0.3317, 0.9979], ["Si", 0.3262, 0.6612, 0.9987], ["Si", 0.331, 0.1664, 0.9978], ["Si", 0.5054, 0.5045, 0.9992], ["Si", 0.661, 0.8285, 0.9997], ["Si", 0.5, 0.9999, 0.0013], ["Si", 0.665, 0.33, 0.0017], ["Si", 0.8371, 0.6669, 0.0029], ["Si", 0.829, 0.1654, 0.0], ["C", 0.1648, 0.665, 0.0142], ["C", 0.3326, 0.9995, 0.0121], ["C", 0.1641, 0.1645, 0.0122], ["C", 0.3352, 0.4986, 0.012], ["C", 0.4963, 0.8308, 0.0122], ["C", 0.4997, 0.3342, 0.0117], ["C", 0.6695, 0.6681, 0.0132], ["C", 0.8296, 0.9981, 0.0113], ["C", 0.6658, 0.1653, 0.0146], ["C", 0.8317, 0.4965, 0.0137], ["C", 0.0005, 0.8344, 0.0144], ["C", 1.0, 0.3332, 0.0107], ["Si", 0.1664, 0.6661, 0.0522], ["Si", 0.3329, 0.9999, 0.0515], ["Si", 0.1663, 0.1663, 0.051], ["Si", 0.3337, 0.4992, 0.051], ["Si", 0.4989, 0.8326, 0.0514], ["Si", 0.4992, 0.3336, 0.0512], ["Si", 0.6669, 0.667, 0.052], ["Si", 0.8326, 0.9997, 0.0512], ["Si", 0.6666, 0.1662, 0.0526], ["Si", 0.833, 0.4991, 0.0523], ["Si", 0.0004, 0.8343, 0.0524], ["Si", 0.0003, 0.3334, 0.0511], ["C", 0.1667, 0.5, 0.0646], ["C", 0.3333, 0.8333, 0.0646], ["C", 0.1667, 1.0, 0.0646], ["C", 0.3333, 0.3333, 0.0646], ["C", 0.5, 0.6667, 0.0646], ["C", 0.5, 0.1667, 0.0646], ["C", 0.6667, 0.5, 0.0646], ["C", 0.8333, 0.8333, 0.0646], ["C", 0.6667, 1.0, 0.0646], ["C", 0.8333, 0.3333, 0.0646], ["C", 0.0, 0.6667, 0.0646], ["C", 0.0, 0.1667, 0.0646], ["Si", 0.1667, 0.5, 0.1036], ["Si", 0.3333, 0.8333, 0.1036], ["Si", 0.1667, 1.0, 0.1036], ["Si", 0.3333, 0.3333, 0.1036], ["Si", 0.5, 0.6667, 0.1036], ["Si", 0.5, 0.1667, 0.1036], ["Si", 0.6667, 0.5, 0.1036], ["Si", 0.8333, 0.8333, 0.1036], ["Si", 0.6667, 1.0, 0.1036], ["Si", 0.8333, 0.3333, 0.1036], ["Si", 0.0, 0.6667, 0.1036], ["Si", 0.0, 0.1667, 0.1036], ["C", 0.1667, 0.6667, 0.1165], ["C", 0.3333, 0.0, 0.1165], ["C", 0.1667, 0.1667, 0.1165], ["C", 0.3333, 0.5, 0.1165], ["C", 0.5, 0.8333, 0.1165], ["C", 0.5, 0.3333, 0.1165], ["C", 0.6667, 0.6667, 0.1165], ["C", 0.8333, 0.0, 0.1165], ["C", 0.6667, 0.1667, 0.1165], ["C", 0.8333, 0.5, 0.1165], ["C", 0.0, 0.8333, 0.1165], ["C", 0.0, 0.3333, 0.1165], ["Si", 0.1667, 0.6667, 0.1554], ["Si", 0.3333, 0.0, 0.1554], ["Si", 0.1667, 0.1667, 0.1554], ["Si", 0.3333, 0.5, 0.1554], ["Si", 0.5, 0.8333, 0.1554], ["Si", 0.5, 0.3333, 0.1554], ["Si", 0.6667, 0.6667, 0.1554], ["Si", 0.8333, 0.0, 0.1554], ["Si", 0.6667, 0.1667, 0.1554], ["Si", 0.8333, 0.5, 0.1554], ["Si", 0.0, 0.8333, 0.1554], ["Si", 0.0, 0.3333, 0.1554], ["C", 1.0, 0.5, 0.1682], ["C", 0.1667, 0.8333, 0.1682], ["C", 0.0, 0.0, 0.1682], ["C", 0.1667, 0.3333, 0.1682], ["C", 0.3333, 0.6667, 0.1682], ["C", 0.3333, 0.1667, 0.1682], ["C", 0.5, 0.5, 0.1682], ["C", 0.6667, 0.8333, 0.1682], ["C", 0.5, 1.0, 0.1682], ["C", 0.6667, 0.3333, 0.1682], ["C", 0.8333, 0.6667, 0.1682], ["C", 0.8333, 0.1667, 0.1682], ["Si", 1.0, 0.5, 0.2071], ["Si", 0.1667, 0.8333, 0.2071], ["Si", 0.0, 0.0, 0.2071], ["Si", 0.1667, 0.3333, 0.2071], ["Si", 0.3333, 0.6667, 0.2071], ["Si", 0.3333, 0.1667, 0.2071], ["Si", 0.5, 0.5, 0.2071], ["Si", 0.6667, 0.8333, 0.2071], ["Si", 0.5, 1.0, 0.2071], ["Si", 0.6667, 0.3333, 0.2071], ["Si", 0.8333, 0.6667, 0.2071], ["Si", 0.8333, 0.1667, 0.2071], ["C", 0.1667, 0.6667, 0.2201], ["C", 0.3333, 0.0, 0.2201], ["C", 0.1667, 0.1667, 0.2201], ["C", 0.3333, 0.5, 0.2201], ["C", 0.5, 0.8333, 0.2201], ["C", 0.5, 0.3333, 0.2201], ["C", 0.6667, 0.6667, 0.2201], ["C", 0.8333, 0.0, 0.2201], ["C", 0.6667, 0.1667, 0.2201], ["C", 0.8333, 0.5, 0.2201], ["C", 0.0, 0.8333, 0.2201], ["C", 0.0, 0.3333, 0.2201], ["H", 0.1667, 0.6667, 0.2421], ["H", 0.3333, 0.0, 0.2421], ["H", 0.1667, 0.1667, 0.2421], ["H", 0.3333, 0.5, 0.2421], ["H", 0.5, 0.8333, 0.2421], ["H", 0.5, 0.3333, 0.2421], ["H", 0.6667, 0.6667, 0.2421], ["H", 0.8333, 0.0, 0.2421], ["H", 0.6667, 0.1667, 0.2421], ["H", 0.8333, 0.5, 0.2421], ["H", 0.0, 0.8333, 0.2421], ["H", 0.0, 0.3333, 0.2421], ["P", 0.984, 0.2822, 0.8457], ["Zn", 0.5887, 0.2331, 0.8297], ["O", 0.1892, 0.3803, 0.6819], ["O", 0.7098, 0.7729, 0.6536], ["P", 0.237, 0.334, 0.8775], ["Zn", 0.4053, 0.0563, 0.6831], ["O", 0.2155, 0.3657, 0.9064], ["O", 0.3128, 0.8511, 0.735], ["O", 0.1381, 0.8041, 0.9681], ["Zn", 0.3649, 0.5765, 0.6792], ["O", 0.0367, 0.8337, 0.7728], ["Zn", 0.2777, 0.5007, 0.9402], ["O", 0.9158, 0.9719, 0.7802], ["O", 0.7278, 0.7114, 0.9286], ["O", 0.7904, 0.721, 0.7981], ["O", 0.7423, 0.6872, 0.6984], ["O", 0.658, 0.5592, 0.8599], ["O", 0.3014, 0.6459, 0.9667], ["Zn", 0.5121, 0.8339, 0.6211], ["O", 0.9652, 0.1489, 0.8303], ["P", 0.4184, 0.831, 0.7175], ["O", 0.278, 0.306, 0.7229], ["O", 0.9946, 0.6958, 0.9256], ["O", 0.2012, 0.9071, 0.6775], ["O", 0.474, 0.9293, 0.6924], ["O", 0.6765, 0.3389, 0.5977], ["O", 0.0706, 0.0306, 0.9139], ["O", 0.9808, 0.8724, 0.6514], ["O", 0.3728, 0.6755, 0.7118], ["P", 0.5938, 0.6725, 0.9449], ["O", 0.9933, 0.9933, 0.5974], ["O", 0.232, 0.1887, 0.6403], ["O", 0.0082, 0.521, 0.5984], ["O", 0.4352, 0.1987, 0.7106], ["O", 0.4428, 0.1843, 0.8026], ["P", 0.1699, 0.0294, 0.8898], ["O", 0.6668, 0.3059, 0.9675], ["O", 0.53, 0.2815, 0.8631], ["O", 0.3961, 0.4267, 0.8668], ["O", 0.8051, 0.2727, 0.7133], ["Zn", 0.9241, 0.8536, 0.9304], ["O", 0.6385, 0.9488, 0.7851], ["O", 0.4857, 0.9838, 0.5968], ["P", 0.4107, 0.2972, 0.7908], ["O", 0.8029, 0.091, 0.7469], ["O", 0.8867, 0.2665, 0.8682], ["Zn", 0.1776, 0.6242, 0.6233], ["O", 0.4416, 0.1486, 0.6448], ["O", 0.639, 0.804, 0.9659], ["O", 0.211, 0.9459, 0.626], ["O", 0.7794, 0.4408, 0.8209], ["Zn", 0.1646, 0.1523, 0.9466], ["P", 0.8124, 0.6526, 0.7236], ["P", 0.815, 0.1666, 0.6315], ["O", 0.1926, 0.174, 0.8722], ["O", 0.8772, 0.3949, 0.7763], ["P", 0.884, 0.8142, 0.7756], ["O", 0.9695, 0.7085, 0.7174], ["O", 0.4991, 0.4959, 0.5974], ["O", 0.3146, 0.0726, 0.9031], ["O", 0.1534, 0.3705, 0.8553], ["Zn", 0.823, 0.8151, 0.6179], ["O", 0.5384, 0.5347, 0.9653], ["O", 0.2199, 0.0666, 0.7434], ["P", 0.1466, 0.2587, 0.7015], ["O", 0.8387, 0.1666, 0.5987], ["O", 0.8082, 0.0466, 0.6965], ["Zn", 0.8338, 0.5014, 0.6223], ["O", 0.6645, 0.8324, 0.5977], ["O", 0.7239, 0.4993, 0.733], ["O", 0.5503, 0.411, 0.9052], ["O", 0.7533, 0.5563, 0.6546], ["O", 0.8401, 0.6663, 0.5978], ["O", 0.8369, 0.3119, 0.6396], ["Zn", 0.5851, 0.1639, 0.6182], ["P", 0.8537, 0.1648, 0.7172], ["O", 0.3496, 0.1628, 0.5975], ["Zn", 0.9044, 0.9768, 0.6728], ["P", 0.1097, 0.8479, 0.6522], ["Zn", 0.1254, 0.0636, 0.7797], ["O", 0.3309, 0.1684, 0.965], ["O", 0.1731, 0.3271, 0.9643], ["P", 0.5459, 0.426, 0.8743], ["O", 0.9237, 0.1264, 0.6434], ["O", 0.1809, 0.3533, 0.598], ["P", 0.3454, 0.2098, 0.7328], ["O", 0.0249, 0.2495, 0.7222], ["O", 0.9972, 0.5303, 0.9659], ["Zn", 0.8109, 0.0478, 0.8057], ["O", 0.507, 0.4486, 0.8007], ["O", 0.5268, 0.0296, 0.9671], ["O", 0.4437, 0.3004, 0.7574], ["O", 0.3328, 0.6779, 0.5949], ["Zn", 0.3659, 0.5187, 0.6176], ["O", 0.1001, 0.9057, 0.8712], ["O", 0.0977, 0.1091, 0.6914], ["Zn", 0.138, 0.8466, 0.7363], ["P", 0.8477, 0.3627, 0.8064], ["Zn", 0.687, 0.5608, 0.821], ["P", 0.6374, 0.0142, 0.7577], ["Zn", 0.0778, 0.1753, 0.6176], ["O", 0.9924, 0.985, 0.9657], ["P", 0.6756, 0.627, 0.6672], ["O", 0.5923, 0.1264, 0.7557], ["O", 0.5575, 0.8838, 0.7375], ["O", 0.9936, 0.395, 0.8218], ["Zn", 0.7361, 0.3335, 0.7452], ["O", 0.648, 0.1694, 0.9243], ["O", 0.7392, 0.2001, 0.8128], ["P", 0.6597, 0.1671, 0.9546], ["O", 0.7979, 0.1656, 0.9655], ["O", 0.0695, 0.6957, 0.6437], ["O", 0.5152, 0.5275, 0.6712], ["O", 0.3544, 0.6507, 0.6434], ["P", 0.3074, 0.117, 0.6279], ["O", 0.6601, 0.0455, 0.6379], ["O", 0.2497, 0.2476, 0.7929], ["O", 0.8031, 0.7587, 0.7466], ["P", 0.0014, 0.6714, 0.9552], ["O", 0.8644, 0.6654, 0.9692], ["O", 0.4693, 0.6403, 0.9265], ["Zn", 0.5105, 0.2099, 0.9069]]}, "definitions": "The barrier for holes is the channel's valence edge less the insulator's, and that for electrons is the insulator's conduction edge less the channel's. By our own rule, the glass's valence edge passes over one filled level for every 20 anions, which in oxides usually puts it 0.2 to 0.7 eV under the highest, and with nitrogen can put it further. Its conduction edge passes over up to as many empty levels that are spread over fewer than ten atoms.", "run_times": ["r²SCAN and HSE06 on the channel's crystal (8 atoms): 8 s on 16 vCPUs (Intel Xeon).", "melt, quench and vibrations of the glass with PET-MAD, 6 runs (121 atoms): 2,062 to 3,114 s each on 4 vCPUs (AMD EPYC).", "r²SCAN relaxation of the glass in the DFT code, 6 runs (121 atoms): 176 to 872 s each on 16 vCPUs (AMD EPYC, Intel Xeon).", "levels of the glass in the DFT code, once with HSE06 and twice with dielectric-dependent PBE0, 6 runs (121 atoms): 403 to 931 s each on 16 vCPUs (AMD EPYC, Intel Xeon).", "melt and quench of the insulator on the channel with PET-MAD, 10 runs (290 atoms): 1,083 to 2,043 s each on 16 vCPUs (AMD EPYC, Intel Xeon).", "r²SCAN relaxation of the stack in the DFT code, 10 runs (386 atoms): 323 to 937 s each on 16 vCPUs (Intel Xeon)."]}